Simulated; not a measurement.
{"formula": "Y3ZrIn4", "space_group": "P4/mmm", "property": "relaxed structure and formation energy", "method": {"name": "r²SCAN", "program": "dft", "known_error": "On alloys and other crystals with few anions or none in our tests, it missed measured formation enthalpies by 0.05 eV per atom and volumes by 1.5% on average. Its competing phases and elements may have used any of our builds. Put on one zero, their energies agreed within 0.13 meV per atom in nine of ten, but about one magnetic run in fifty ended in another state."}, "notes": ["A learned potential took the relaxation's first steps, and DFT finished it. No distortion of lower symmetry was looked for, except any that an order of spins or orbitals brings, so the crystal may be unstable against one.", "The hull is built from a list of measured and predicted phases of these elements, in the same method. Most of those were relaxed by a learned potential and then loosely by DFT, which in a few left the potential's cell as it was.", "In our tests the cohesive energies of 22 transition metals missed by 0.4 eV per atom on average, and a compound carries its elements' errors in proportion.", "The states at the Fermi level are averaged over about 0.1 eV.", "A label such as Y1 counts that element's sites, in the structure's order.", "The formation energy is relative to hcp Y (ferromagnetic in r²SCAN, unlike the real metal; the moments lower that metal by about 40 meV per Y atom), ω-Zr (lower in r²SCAN than its usual form) and tetragonal In.", "Our list of phases has no other structure of this formula, so none was compared.", "r²SCAN can give a metal moments that are too large, or that the real one lacks, and can choose the wrong order."], "caution": "Some of these results are doubtful; see the notes after them.", "values": {"formation_energy_eV_per_atom": -0.515, "energy_above_hull_meV_per_atom": 59, "cohesive_energy_eV_per_atom": 3.97, "band_gap_eV": 0.0, "states_at_fermi_level_per_eV_per_atom": 0.45, "unenhanced_sommerfeld_coefficient_mJ_per_K2_per_mol_of_atoms": 1.06, "density_g_per_cm3": 6.68, "volume_Å3_per_atom": 25.38, "magnetic_order": "ferromagnetic", "kind_of_order_is_decided_in_this_method": false, "net_moment_μB_per_formula_unit": 0.77, "dimensions_of_bonding": 3, "is_polar": false, "nearest_neighbours_Å": {"In–In": 3.1, "Zr–In": 3.1, "Y–In": 3.24}, "neighbours": {"Y1": "8 In at 3.25 Å and 6 Y (2 at 3.67 and 4 at 3.80 Å)", "Y2": "8 In (4 at 3.24 and 4 at 3.26 Å), 1 Zr at 3.36 Å and 5 Y (1 at 3.67 and 4 at 3.80 Å)", "Zr": "8 In at 3.10 Å, 2 Y at 3.36 Å and 4 Zr at 3.80 Å", "In1": "8 Y (4 at 3.25 and 4 at 3.26 Å) and 2 In at 3.65 and 3.67 Å", "In2": "2 In at 3.10 and 3.65 Å, 4 Zr at 3.10 Å and 4 Y at 3.24 Å"}, "lowest_mixture_of_other_formulas": [{"formula": "YIn", "space_group": "Cmcm", "share_of_atoms": 0.75, "formation_energy_eV_per_atom": -0.621, "structure_is_by_analogy": true}, {"formula": "ZrIn", "space_group": "P4/mmm", "share_of_atoms": 0.25, "formation_energy_eV_per_atom": -0.434, "structure_is_from": "the Materials Project"}], "energy_above_that_mixture_meV_per_atom": 59}, "structure": {"cell": {"a": 3.8, "c": 14.063}, "sites": [["Y", "1a", 0, 0, 0], ["Y", "2g", 0, 0, 0.2612], ["Zr", "1b", 0, 0, 0.5], ["In", "2h", 0.5, 0.5, 0.1305], ["In", "2h", 0.5, 0.5, 0.3899]], "relaxed_in": "r²SCAN", "before_relaxation": {"source": "a calculated one from the Alexandria database", "space_group": "P4/mmm", "cell": {"a": 3.792, "c": 14.243}, "sites": [["Y", "1a", 0, 0, 0], ["Y", "2g", 0, 0, 0.261], ["Zr", "1b", 0, 0, 0.5], ["In", "2h", 0.5, 0.5, 0.1306], ["In", "2h", 0.5, 0.5, 0.389]]}}, "notes_on_the_results": {"notes": ["In a separate calculation of its elastic constants at 0 K, a strain lowered the structure's energy, so it came out mechanically unstable. These values are for it undistorted.", "The YIn in the mixture lies 17 meV per atom below a measured form, which is in space group Pm-3m (COD 1539397).", "The magnetic order is undecided, since the lowest states are too close to rank with confidence."]}, "run_times": {"relaxation_and_ground_state": ["The learned potential PET-MAD, first guess at the structure, which DFT may not use (8 atoms): 12 s on 4 vCPUs (Intel Xeon).", "r²SCAN single point, 5 runs (8 atoms): from 11 s (256 k-points, light settings) to 50 s (484 k-points, spin-polarised) on 4 vCPUs (AMD EPYC), summing to 2.4 min.", "r²SCAN single point, 6 runs (spin-polarised): from 11 s (16 atoms, 128 k-points, light settings) to 51 s (32 atoms, 64 k-points, light settings) on 16 vCPUs (AMD EPYC), summing to 2.3 min.", "r²SCAN relaxation, 4 runs (spin-polarised): from 16 s (8 atoms, 196 k-points, 5 steps) to 55 s (16 atoms, 242 k-points, 5 steps) on 16 vCPUs (AMD EPYC), summing to 2.0 min.", "r²SCAN single point (16 atoms, 128 k-points, spin-polarised, light settings): 33 s on 16 vCPUs (AMD EPYC).", "r²SCAN single point with band energies (8 atoms, 484 k-points, bands at 123 k-points, spin-polarised): 20 s on 16 vCPUs (AMD EPYC).", "Together these used 93 vCPU-minutes."]}}